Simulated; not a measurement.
{"material": "amorphous Al₆₈Mg₃₂ oxide", "nominal_atomic_percent": {"Al": 29.06, "Mg": 13.68, "O": 57.26}, "how_its_cells_were_made": "The learned potential PET-MAD-S 1.6 cooled 6 melts of about 102 atoms (starting temperature 3000 to 3300 K) at 65 to 72 K/ps, with its pressure corrected to DFT's, to 45% of their starting temperature, and then to 300 K in a few ps. VASP, in r²SCAN+rVV10 without spin, then relaxed each glass's atoms and volume at 0 K. Springs kept the hot anions from pairing. So fast a quench leaves more disorder than a real glass has, and the composition may really crystallise or unmix.", "cell": "Number 2 of 6. One cell's values scatter about the glass's.", "atoms_in_the_cell": {"Al": 30, "Mg": 14, "O": 59}, "structure": {"method": "A learned potential's quench, last relaxed in r²SCAN+rVV10 by our DFT code.", "cubic_cell_side_angstrom": 10.464, "positions_angstrom": {"Al": [[5.52, 10.18, 8.46], [9.88, 3.93, 6.1], [7.69, 8.23, 3.56], [3.32, 3.58, 3.32], [7.73, 6.77, 0.71], [9.73, 8.12, 1.96], [5.0, 4.91, 1.42], [6.09, 3.66, 4.15], [0.5, 7.15, 9.9], [8.68, 1.08, 5.57], [5.2, 2.74, 7.97], [8.87, 6.17, 8.23], [5.98, 9.49, 1.34], [0.76, 5.92, 3.98], [1.75, 8.71, 2.53], [3.12, 6.92, 0.44], [6.36, 1.51, 10.45], [2.29, 3.17, 7.6], [3.3, 0.18, 6.69], [3.49, 10.1, 0.65], [5.49, 1.37, 5.37], [6.78, 4.45, 9.96], [7.95, 8.76, 6.69], [2.97, 8.12, 8.25], [6.29, 6.55, 5.48], [2.06, 8.03, 5.48], [3.27, 2.58, 0.02], [3.82, 6.31, 3.55], [9.06, 2.9, 0.8], [7.04, 4.39, 6.68]], "Mg": [[3.34, 0.91, 3.35], [0.63, 4.37, 10.15], [8.83, 1.66, 8.53], [0.09, 2.98, 3.14], [8.1, 9.28, 9.41], [7.73, 1.21, 2.92], [4.6, 5.61, 8.3], [10.33, 0.15, 2.92], [1.23, 6.01, 7.13], [0.09, 9.41, 7.67], [4.62, 8.96, 3.93], [8.27, 4.91, 2.96], [1.28, 0.99, 5.1], [0.36, 0.62, 0.16]], "O": [[2.83, 7.93, 3.84], [0.4, 9.43, 1.43], [4.18, 0.04, 5.11], [7.83, 5.82, 9.58], [8.37, 6.93, 2.52], [9.94, 1.42, 4.39], [2.44, 1.01, 0.38], [6.71, 3.62, 8.3], [7.45, 3.11, 3.18], [1.3, 8.28, 8.81], [2.26, 1.61, 6.77], [3.81, 9.62, 8.01], [7.09, 0.76, 4.84], [3.92, 3.85, 7.5], [6.79, 5.31, 1.33], [10.09, 4.54, 4.38], [2.87, 7.11, 6.82], [9.01, 2.45, 6.64], [2.15, 3.33, 9.37], [5.05, 1.12, 7.19], [5.01, 9.95, 10.23], [6.21, 8.72, 2.91], [6.12, 3.06, 5.9], [4.1, 6.42, 1.77], [0.7, 6.9, 5.45], [4.91, 7.09, 4.67], [2.71, 8.55, 0.98], [4.68, 2.35, 4.0], [5.05, 4.8, 10.09], [7.04, 0.7, 9.05], [9.82, 4.24, 1.63], [4.84, 4.71, 3.34], [6.76, 0.61, 1.41], [7.05, 5.11, 4.79], [1.68, 10.21, 3.53], [9.63, 1.54, 1.76], [4.83, 2.14, 9.7], [2.0, 2.43, 3.62], [1.03, 4.1, 6.79], [7.37, 2.95, 0.26], [8.73, 5.03, 6.9], [8.91, 9.36, 3.1], [4.3, 10.16, 2.21], [3.83, 7.09, 9.33], [8.97, 7.88, 7.85], [0.6, 7.26, 2.79], [7.04, 8.37, 0.39], [3.68, 3.49, 1.51], [2.4, 5.18, 3.75], [0.06, 5.84, 8.75], [7.51, 7.84, 5.27], [1.61, 6.09, 0.29], [6.6, 9.04, 7.72], [9.09, 10.07, 6.41], [9.47, 7.49, 0.29], [9.74, 10.43, 9.14], [9.93, 2.74, 9.77], [6.11, 5.9, 7.08], [1.75, 9.6, 6.25]]}}, "density": {"method": "The volume that VASP's r²SCAN+rVV10 gave after the learned potential's quench.", "known_error": "It was 4% from the measured density (root mean square) in 45 oxide glasses and dense films.", "g_per_cm3": 3.03}, "thermal_conductivity": {"method": "Calculated by the harmonic theory of Allen and Feldman, in r²SCAN+rVV10 without spin, by our plane-wave PAW DFT code. That relaxed the cell's atoms again at its volume, to 0.003 eV/Å, and found its force constants by perturbation theory, at 500 eV and Γ. They were interpolated to 4×4×4 wavevectors, with the long-ranged forces of the Born charges. A mode's diffusivity sums its couplings to the others by the heat flux, and we gave that sum's delta function a Gaussian's standard deviation of 1.4 meV, which is four spacings of the lower half of the modes. The modes have Bose–Einstein statistics, and the structure is frozen at every temperature. Anharmonicity, the long free paths of sound waves, any electrons' heat and a film's interfaces are left out.", "known_error": "It usually reads low, and it failed its check on films. For about 55 bulk oxide glasses at room temperature, it gave a median 0.8 of the measured value, and 0.65 to 1.1 for eight in ten. About a quarter of those were measured as diffusivities, which we multiplied by our own heat capacities. For 19 oxide and nitride films the median was 0.8 too, but that range was 0.5 to 1.6, and it predicted the changes between one laboratory's films no better than assuming none. In–Zn and In–Ga–Zn oxides read 0.45 to 0.75, and no oxide of Hf or Zr could be checked. Other temperatures are nearly unchecked, and the cold values can be much lower still, as Si₃N₄'s was at 100 K.", "cautions": ["Some of these results are doubtful; see the notes after them."], "at_300_k_w_per_m_k": 1.48, "along_x_y_and_z_at_300_k_w_per_m_k": [1.43, 1.55, 1.47], "by_temperature_w_per_m_k": {"100 K": 0.585, "150 K": 0.92, "200 K": 1.17, "250 K": 1.35, "300 K": 1.48, "400 K": 1.65, "500 K": 1.75, "600 K": 1.8}, "notes_on_the_results": {"cautions": ["In this cell, halving or doubling the Gaussian changes the value at 100 K by 13%."]}}, "dielectric_response": {"method": "Perturbation theory in r²SCAN+rVV10 by our DFT code, on a shifted 2×2×2 mesh, with the ions' part from the harmonic modes at Γ. One soft mode can dominate that part in a cell.", "known_error": "These weren't themselves checked against measurements. In 356 oxide cells both constants were a median 2% above those of a method in VASP, whose static constant erred by about 25% against measured oxides. That one was 1.6 to 1.8 times too high for five of nine films with much La or Zr, and only 0.4 to 0.6 of the four highest measured constants, those of Nb₂O₅, SrTa₂O₆, LaLuO₃ and a bismuth borate.", "electronic_dielectric_constant": 2.76, "static_dielectric_constant": 8.2, "mean_born_charges_e": {"Al": 2.65, "Mg": 2.0, "O": -1.82}}, "run_times": ["r²SCAN+rVV10 relaxation, perturbation theory with a field and Allen–Feldman sums in our DFT code (103 atoms): 485 s on 16 vCPUs (AMD EPYC)."]}